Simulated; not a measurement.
{"formula": "Bi2Se3", "space_group": "R-3m", "property": "a dopant's or impurity's charge states, levels and formation energy", "of": {"defect": "Ce on Bi's site"}, "series": ["Guests on Bi's site in Bi2Se3 (R-3m)", "Ce on Bi's site in different crystals"], "results": {"r²SCAN+rVV10": {"method": {"name": "r²SCAN+rVV10 supercell at one k-point, searched from several starting structures in PBEsol, corrected for its size, and set against HSE06's band edges, with the energies of the states that are stable or nearly so from a larger supercell of 95 atoms at four k-points", "program": "VASP 6.6.1 for the supercells and the alignment of the band edges, and our DFT code for the host's permittivities, gap in HSE06 and competing phases, with our own scripts for the search, the relaxations and the size correction", "known_error": "Levels of a 4f shell weren't checked against measurement. In r²SCAN, Eu's lay 1.1 and 2.9 eV nearer the valence band, in two crystals, than an empirical model of spectra puts them. For impurities of all sorts it missed our pass mark in Ge, since it lacked over a fifth of the levels and it often mistook the change from one guest to another: 29 levels were 24% of the gap off on average, and mostly too high. The tests of the method as it's run here weren't blind: the calculation, and our rules for which values count, were refined after results on those cases had been seen, though nothing was fitted to them. Formation energies were checked only for 8 interstitial 3d metals in Si, and were 0.43 eV (16%) from measured ones on average, and mostly too low.", "formation_energies": "They are VASP's, all raised by 0.02 eV, which is our DFT code's difference from it on single points at a charge of +1, each with its own elements. That is because VASP's PAW files here are lighter."}, "values": {"host_band_gap_in_HSE06_eV": 0.81, "stable_charges": [1, 0], "further_charges_may_be_stable": true, "transition_levels": [{"charges": "+1/0", "rests_on": "the carrier's orbital in the distorted cell without it, which avoids self-interaction", "above_valence_band_eV": 0.15, "below_conduction_band_eV": 0.65, "kind": "electron localised at the defect"}], "formation_energy_with_fermi_level_at_valence_band_top_eV": {"+1": -4.23, "0": -4.08}, "formation_energy_with_fermi_level_in_mid_gap_eV": -4.08, "growth_for_these_energies": {"chemical_potentials_from_elements_at_0_K_eV": {"Ce": 0.0, "Bi": 0.0}}, "unpaired_electrons": {"+1": 0, "0": 1}, "capture_of_a_carrier": {"charge_before": 0, "captures": "hole", "zero_phonon_line_eV": 0.15, "relaxation_energy_eV": 0.18, "mean_phonon_energy_meV": 19, "huang_rhys_factor": 9.7, "classical_barrier_to_nonradiative_capture_eV": 0.0, "emission_peak_if_radiative_eV": null, "emission_width_at_300_K_eV": null}}, "bader_charges": {"method": "Bader's partition of r²SCAN+rVV10's density in our DFT code, on VASP's structures and spins, in units of e. They are usually much smaller than formal charges.", "by_the_cell's_charge": {"+1": {"guest": 1.84, "atom_that_it_replaces": 1.11, "nearest_neighbours": [{"element": "Se", "count": 6, "mean_charge": -0.84, "in_the_perfect_crystal": -0.78}]}}}, "second_code": {"method": "Our DFT code repeated the stable states in r²SCAN+rVV10 as single points on VASP's structures and spins, with its own PAW files and its own energies of the elements. It then searched each for a lower electronic state, with the spin free and the atoms held. The structures, the band edges, any change in a larger supercell and any hydrogen-like estimate are taken from the first calculation, so those aren't checked. For a localised carrier only the closed shell at its structure was repeated, since its energy is taken from that.", "levels_above_valence_band": {"(+1/0)": {"VASP_eV": 0.15, "dft_eV": 0.18, "difference_as_percent_of_the_gap": 3.3}}, "formation_energy_from_the_elements_in_mid_gap": {"VASP_eV": -4.09, "dft_eV": -4.08, "difference_as_percent": 0.4}, "search_by_charge": {"+1": "It found no state more than 0.05 eV lower."}}}, "HSE06": {"method": {"name": "HSE06 supercell at one k-point, with the atoms relaxed from where r²SCAN+rVV10 left them after a search in PBEsol, and corrected for its size, with r²SCAN+rVV10's changes of energy in a larger supercell of 95 atoms at four k-points", "program": "Our DFT code, after the semilocal runs in VASP 6.6.1, with our own scripts for the search, the relaxations and the size correction", "known_error": "Levels of a 4f shell weren't checked against measurement. In r²SCAN, Eu's lay 1.1 and 2.9 eV nearer the valence band, in two crystals, than an empirical model of spectra puts them. For impurities of all sorts it missed our pass mark in Ge, since it lacked over a fifth of the levels and it often mistook the change from one guest to another: 30 levels were 24% of the gap off on average, and mostly too high. The tests of the method as it's run here weren't blind: the calculation, and our rules for which values count, were refined after results on those cases had been seen, though nothing was fitted to them."}, "values": {"host_band_gap_eV": 0.84, "stable_charges": [0], "further_charges_may_be_stable": true, "transition_levels": []}}, "DD-RSH-CAM": {"method": {"name": "DD-RSH-CAM supercell at one k-point, with the atoms relaxed from where r²SCAN+rVV10 left them after a search in PBEsol, and corrected for its size, with r²SCAN+rVV10's changes of energy in a larger supercell of 95 atoms at four k-points", "program": "Our DFT code, after the semilocal runs in VASP 6.6.1, with our own scripts for the search, the relaxations and the size correction", "known_error": "Levels of a 4f shell weren't checked against measurement. In r²SCAN, Eu's lay 1.1 and 2.9 eV nearer the valence band, in two crystals, than an empirical model of spectra puts them. For impurities of all sorts it missed our pass mark in Ge, since it lacked over a fifth of the levels and it often mistook the change from one guest to another: 30 levels were 23% of the gap off on average, and mostly too high. The tests of the method as it's run here weren't blind: the calculation, and our rules for which values count, were refined after results on those cases had been seen, though nothing was fitted to them."}, "values": {"host_band_gap_eV": 0.75, "stable_charges": [0], "further_charges_may_be_stable": true, "transition_levels": []}}}, "agreement": "The functionals r²SCAN+rVV10, HSE06 and DD-RSH-CAM disagree on whether this defect can turn positive (a donor level): in r²SCAN+rVV10 it is stable at a charge of +1 and 0; in HSE06 and DD-RSH-CAM at 0. A level counts here however deep it is, and needn't dope the crystal. Further charges may be stable in each. No level has a value in two of them. These results aren't independent: the hybrids start from r²SCAN+rVV10's structures and spins, or from each other's, and try no other charge, and r²SCAN+rVV10 takes HSE06's band edges.", "formation_energy_from_the_elements_in_mid_gap": {"about": "The guest comes from its element at 0 K, and any atom that it replaces returns to its own, so no compound limits their chemical potentials. The Fermi level is in the middle of HSE06's gap, and each method has its own lowest charge there. The elements have r²SCAN's structures and magnetic orders in each method, but for weak moments and moves worth under 0.05 eV, and any change that r²SCAN found in a larger supercell is added in each. Unless it's noted otherwise, the r²SCAN and rev-vdW-DF2 values are VASP's, shifted by our DFT code's difference from it on single points in r²SCAN. The HSE06 value comes from the same code and supercells as its levels, with no dispersion forces. The rev-vdW-DF2 value comes from single points in VASP on r²SCAN's structures and spins, at each charge within 0.5 eV of the lowest in r²SCAN. HSE06's and rev-vdW-DF2's formation energies haven't been checked against measurements. HSE06's value rests on elemental Ce, and a hybrid is poorly suited to a metal with partly filled d bands.", "r²SCAN+rVV10": {"program": "VASP, shifted towards our DFT code", "charge": 0, "energy_eV": -4.08}, "HSE06": {"program": "our DFT code", "charge": 0, "energy_eV": -5.0, "by_charge_with_fermi_level_at_valence_band_top_eV": {"0": -5.0}}, "rev-vdW-DF2": {"no_value": "In r²SCAN the state in mid-gap has a localised carrier that this functional isn't expected to hold, so it wasn't run."}, "agreement": {"on_the_sign": "they agree", "spread_eV": 0.92, "spread_as_percent_of_the_mean_size": 20}}, "explaining_quantities": {"about": "These are for the first supercell, and the charges that came out stable, except those whose energy is only an estimate. Each functional relaxes from the last one's structure, and stops once it's predicted to gain under 8 meV more (16 in r²SCAN, after its first step), so distances may be a few hundredths of an Å off its own minimum, or still the last one's. One k-point can split bonds that should be equal, by as much as 6% for a soft centre in a narrow gap, and so a splitting of that size doesn't show a real distortion. A guest's move off its site may be false too. Orbitals are Kohn–Sham ones at the supercell's one k-point, which misses the band edges, and count from that functional's own valence-band top with no correction for the cell's charge, so they aren't transition levels. The nearest atoms needn't all be bonded.", "host_band_edges_on_r²SCAN+rVV10's_structure_with_the_mean_potentials_aligned": {"r²SCAN+rVV10": {"valence_band_top_eV": 0.0, "conduction_band_bottom_eV": 0.59}, "HSE06": {"valence_band_top_eV": -0.17, "conduction_band_bottom_eV": 0.64}}, "host_static_permittivity_in_r²SCAN_principal_values": [14.5, 81.7, 81.7], "r²SCAN+rVV10": {"moments_and_shares": "within VASP's atomic spheres", "nearest_atoms_of_the_replaced_atom_Å": {"Se": [2.84, 2.85, 2.86, 3.07, 3.07, 3.07]}, "by_charge": {"+1": {"nearest_atoms_Å": {"Se": [2.86, 2.86, 2.86, 2.9, 2.9, 2.91]}, "guest_off_its_site_Å": 0.1, "largest_move_of_a_host_atom_Å": 0.11, "the_cell's_moment_μB": 0, "highest_filled_orbital": {"eV": -0.32, "percent_on_the_guest": 2}, "lowest_empty_orbital": {"eV": 0.24, "percent_on_the_guest": 100}}, "0": {"nearest_atoms_Å": {"Se": [2.91, 2.92, 2.92, 2.95, 2.96, 2.96]}, "guest_off_its_site_Å": 0.06, "largest_move_of_a_host_atom_Å": 0.09, "percent_of_the_trapped_carrier_on_the_guest": 100}}}, "HSE06": {"moments_and_shares": "Hirshfeld's and Voronoi's, in our DFT code", "nearest_atoms_of_the_replaced_atom_Å": {"Se": [2.84, 2.84, 2.85, 3.06, 3.06, 3.07]}, "by_charge": {"0": {"nearest_atoms_Å": {"Se": [2.96, 2.96, 2.96, 2.99, 2.99, 2.99]}, "guest_off_its_site_Å": 0.04, "largest_move_of_a_host_atom_Å": 0.12, "the_cell's_moment_μB": 1, "moment_on_the_guest_μB": 1.02, "highest_filled_orbital": {"eV": -0.32, "percent_on_the_guest": 1}, "lowest_empty_orbital": {"eV": 1.45, "percent_on_the_guest": 1}}}}, "DD-RSH-CAM": {"moments_and_shares": "Hirshfeld's and Voronoi's, in our DFT code", "nearest_atoms_of_the_replaced_atom_Å": {"Se": [2.84, 2.84, 2.85, 3.07, 3.07, 3.07]}, "by_charge": {"0": {"nearest_atoms_Å": {"Se": [2.96, 2.96, 2.96, 3.0, 3.0, 3.01]}, "guest_off_its_site_Å": 0.03, "largest_move_of_a_host_atom_Å": 0.12, "the_cell's_moment_μB": 1, "moment_on_the_guest_μB": 1.02, "highest_filled_orbital": {"eV": -0.34, "percent_on_the_guest": 1}, "lowest_empty_orbital": {"eV": 1.35, "percent_on_the_guest": 1}}}}}, "structure": {"host": {"relaxed_in": "r²SCAN+rVV10", "relaxed_by": "our DFT code", "cell": {"a": 4.145, "c": 29.28}, "sites": [["Bi", "6c", 0, 0, 0.3994], ["Se", "3a", 0, 0, 0], ["Se", "6c", 0, 0, 0.2143]], "starting_structure": "a measured one from the Crystallography Open Database"}, "defect_in_r²SCAN+rVV10": {"supercell_vectors_Å": [[-10.362, 3.589, 0.0], [-4.145, -4.786, -9.76], [-6.217, -5.982, 9.76]], "the_16_nearest_atoms_from_the_guest_by_charge_Å": {"+1": [["Se", -2.04, -1.2, 1.61], ["Se", 0.01, 2.37, 1.6], ["Se", 2.04, -1.2, 1.61], ["Se", 1.99, 1.15, -1.76], ["Se", -2.0, 1.15, -1.76], ["Se", 0.0, -2.32, -1.76], ["Bi", -2.07, 3.6, 0.11], ["Bi", 2.09, 3.6, 0.11], ["Bi", -4.17, -0.01, 0.11], ["Bi", 4.17, -0.01, 0.12], ["Bi", 2.07, -3.63, 0.12], ["Bi", -2.08, -3.63, 0.12], ["Bi", 2.08, -1.22, -3.79], ["Bi", 0.0, 2.41, -3.81], ["Bi", -2.09, -1.22, -3.81], ["Se", 2.06, 1.17, 4.44]], "0": [["Se", 2.1, -1.23, 1.6], ["Se", -2.09, -1.24, 1.61], ["Se", 0.01, 2.45, 1.59], ["Se", -2.03, 1.16, -1.8], ["Se", 2.02, 1.17, -1.82], ["Se", -0.02, -2.35, -1.8], ["Bi", -4.14, -0.03, 0.09], ["Bi", -2.06, 3.6, 0.07], ["Bi", 2.08, 3.6, 0.07], ["Bi", 4.16, -0.02, 0.09], ["Bi", 2.08, -3.62, 0.09], ["Bi", -2.09, -3.62, 0.09], ["Bi", 2.07, -1.22, -3.81], ["Bi", -0.01, 2.4, -3.83], ["Bi", -2.09, -1.2, -3.83], ["Se", 2.06, 1.19, 4.4]]}}}, "notes": {"on all the methods": ["Charges from +1 to −1 were calculated, in a supercell of 50 atoms whose images lie 11.0 Å apart. There, at one mean-value k-point, away from Γ, VASP relaxed 21 defect structures with PBEsol, and then, with r²SCAN+rVV10, the best at each charge that the defect held. A relaxation stops, often at its first step in the second functional, once it is predicted to gain under 4 meV more in the first or 8 meV in the second (16 after its first step), and that gain is counted. One that runs out of steps may have up to 50 meV left. The size correction (after Kumagai and Oba) uses a static permittivity of 15 to 82 by axis. Of the structures in PBEsol, 8 began from random distortions, at charges of +1 and 0. Where PBEsol left other forms near the best there, the lowest few were relaxed in r²SCAN+rVV10 too. That stage found no clearly lower state that is counted.", "Only the nearest neighbours are listed, so longer bonds may be left out.", "Every value leaves out spin–orbit coupling, which in r²SCAN+rVV10 narrows the host's gap by 0.55 eV (91%).", "The host was relaxed with its symmetry kept. On a coarser k-mesh that both codes took, VASP's gap with the supercell's PAW files differs from our DFT code's in HSE06 by +0.001 eV (+0.1%), and in DD-RSH-CAM by +0.022 eV (+3.0%).", "DD-RSH-CAM's share of exact exchange comes from the electronic permittivity in r²SCAN, and wasn't made self-consistent. Fitted to the screening in the random-phase approximation on r²SCAN's bands, its inverse range is 1.19 Å⁻¹.", "Spin–orbit coupling closes the host's gap in r²SCAN, or nearly does, and may invert its bands, so that gap's change may understate how far the edges move.", "The search can still miss a lower structure. In 91 settled defects of a random sample, twelve further random starting structures at each charge that they held lowered the least energy at some Fermi level by over 0.1 eV in 11, in r²SCAN's first supercell. The median of those falls was 0.4 eV (17% of the gap), and the largest 1.9 eV. Counting unstable charges too, 27 of 424 states fell by over 0.1 eV. This record's values include no such further random structures.", "To scale any error here, 0.1 eV is 12% of this crystal's gap in HSE06. The tests and other runs of ours that the methods' notes cite mostly used earlier builds of the programs."], "on r²SCAN+rVV10": ["Aligned by the mean electrostatic potential, HSE06's valence-band top lies 0.17 eV below r²SCAN+rVV10's, and its conduction-band bottom 0.05 eV above r²SCAN+rVV10's, whose gap is 0.59 eV with the supercell's settings. Unless it is said below, a deep level stays put while those edges move, so its depth changes by that edge's shift.", "With r²SCAN+rVV10, VASP also relaxed the states that are stable or nearly so in a larger supercell, of 95 atoms whose images lie 14.3 Å apart, and corrected them likewise. That changed their energies by +0.16 eV at +1, +0.09 eV at 0 and +0.11 eV at 0 with the electron trapped. In that cell they and the perfect crystal were last relaxed with four k-points in place of one, which by itself changed their energies by up to 0.13 eV, except that a state with a trapped or a widely spread carrier kept one, and takes that change from a state without it. The results include those changes, while the structures and the relaxation that follows a capture are the first cell's. Any other charge takes the change of the nearest one that was repeated without a trapped carrier. Counting from the valence-band top, the first cell alone gave (+1/0) at 0.20 eV. A still larger cell might move the formation energy by up to as much again, either way.", "At the level (+1/0) the electron is localised on a single Ce (one with 6 Se neighbours). Its energy is taken from the orbital that it fills, in the distorted cell with that orbital empty, since r²SCAN would spread it out, and moves with the conduction-band bottom from r²SCAN to HSE06. It isn't known whether the defect can turn negative, since no starting structure put a second electron into the first one's distortion.", "At a charge of +1, it has 6 Se at 2.86 to 2.91 Å, where Bi had 6 Se at 2.85 to 3.08 Å. At a charge of 0 the defect has the localised electron. 100% of its orbital is on one Ce. The Ce's 6 bonds to Se, of 2.86 to 2.91 Å, lengthen by 0.05 Å.", "At a charge of 0 the defect can capture a hole from the valence-band top, which frees 0.15 eV. The atoms then move, by 1.9 amu^½ Å in mass-weighted distance, and give 0.18 eV to phonons, which is more than that, so it gives off no light. Of that relaxation, 0.08 eV is the correction for the cell's size, mostly for the ions' polarisation beyond it. The motion and its forces are only those within the cell. By the forces that set off that motion, the phonons' mean energy is 19 meV, and so the Huang–Rhys factor is 9.7. The two states' parabolas cross 0.00 eV up, which is the classical barrier to capture without light. Any error in HSE06's gap passes into these energies. Stiff modes rule the phonons' mean energy, so the Huang–Rhys factor is a lower bound. This isn't the light of a transition within Ce's own d or f shells, which wasn't calculated. In our tests of an earlier version of this method in GaN, emission peaks were 0.15 to 0.9 eV too low, or 4 to 26% of its gap. This capture's relaxation rests on one k-point in the first supercell, and has no usable check on more. ", "Where Ce has a partly filled d or f shell, its levels are less sure, since r²SCAN misplaces such a shell. Spin–orbit coupling is left out, though it is strong in the f shell of Ce. At a charge of −1 the extra electrons spread widely from each of the search's usual starting structures that settled in PBEsol, whose conduction band lies too low. So four distorted starting structures were relaxed again at a k-point where that band lies 0.31 eV higher. None gave a settled structure with those electrons localised in the gap. A DX centre isn't ruled out.", "With the Fermi level at the valence-band top, the formation energy is −2.08 eV at a charge of −1. By these runs that charge is never stable, and in a larger cell the defect may not keep it.", "The formation energies count from the elements at 0 K, and not from a real growth, since a compound that limits that is held out so that predictions can be checked on it. So they don't tell how readily the defect forms, and may be below zero."], "on HSE06": ["Our DFT code then relaxed the perfect cell and four of the defect's structures in HSE06, on the same lattice but without dispersion forces. The perfect cell's atoms moved by up to 0.03 Å, which gained 0.04 eV, and the defect's structures were given the same moves beforehand. The valence-band top and the gap of 0.84 eV are HSE06's by our DFT code for the crystal's own cell, whose atoms were relaxed likewise, but on a k-mesh and with its symmetry kept. That widened the gap by 0.03 eV.", "At each structure's end our DFT code searched for a lower electronic state, with the net spin free. The atoms were held in that search, so it can miss a state that is lower only once they have moved. At a charge of −1 it found a state 1.31 eV lower, with a net moment of 0.0 μB, which isn't counted, since a carrier is in a band or a wide orbital there, which gains too much by exchange with itself in so small a cell.", "With r²SCAN+rVV10, VASP also relaxed the states that are stable or nearly so in a larger supercell, of 95 atoms whose images lie 14.3 Å apart, and corrected them likewise. That changed their energies by +0.16 eV at +1 and +0.11 eV at 0. In that cell they and the perfect crystal were last relaxed with four k-points in place of one, which by itself changed their energies by up to 0.13 eV, except that a state with a trapped or a widely spread carrier kept one, and takes that change from a state without it. HSE06 wasn't run in that cell, and its energies at those charges are given the same changes. Any other charge takes the change of the nearest one that was repeated without a trapped carrier. Where its own electron is spread and not trapped, that state takes the change of the one without it.", "The defect is neutral at every Fermi level, with no level found in the gap. No positive state was found to be stable in the gap (though the crossing (+1/0) lies only 0.36 eV inside the valence band). No negative state was found to be stable in the gap (but no starting structure put a second electron into the first one's distortion).", "Counting from the valence-band top, the study from r²SCAN+rVV10's energies, in HSE06's gap of 0.81 eV on r²SCAN's structure, has (+1/0) at 0.15 eV. That study's energy at a charge of 0 isn't plain r²SCAN's, whose self-interaction tends to spread a carrier. The trapped electron's energy is taken from its orbital, as calculated in the same structure without that carrier.", "At a charge of 0, with one unpaired electron and 98% of the atoms' spin on one Ce, it has 6 Se at 2.96 to 2.99 Å, where Bi had 6 Se at 2.84 to 3.07 Å.", "The defect's own relaxation in HSE06 gained 0.03 eV at +1, 0.06 eV at 0 and 0.01 eV at −1. With self-interaction taken out, the study in r²SCAN traps an electron 0.65 eV from the conduction-band bottom, at a charge of 0. Methods can differ by half an eV or more on such a carrier, even on one structure.", "Where Ce has a partly filled d or f shell, its levels are less sure, since its starting structures and spins come from semilocal functionals, and a hybrid too can misplace such a shell. Spin–orbit coupling is left out, though it is strong in the f shell of Ce. At a charge of −1 the extra electrons spread widely from each of the search's usual starting structures that settled in PBEsol, whose conduction band lies too low. So four distorted starting structures were relaxed again at a k-point where that band lies 0.31 eV higher. None gave a settled structure with those electrons localised in the gap. A DX centre isn't ruled out."], "on DD-RSH-CAM": ["Our DFT code then relaxed the perfect cell and four of the defect's structures in DD-RSH-CAM, on the same lattice but without dispersion forces. The perfect cell's atoms moved by up to 0.01 Å, which gained 0.01 eV, and the defect's structures were given the same moves beforehand. The valence-band top and the gap of 0.75 eV are DD-RSH-CAM's by our DFT code for the crystal's own cell, whose atoms were relaxed likewise, but on a k-mesh and with its symmetry kept. That widened the gap by 0.02 eV. DD-RSH-CAM's share of exact exchange falls from 100% at short range to 6% at long range, which is the inverse of the crystal's electronic permittivity, and is half way between at 0.4 Å.", "At each structure's end our DFT code searched for a lower electronic state, with the net spin free. The atoms were held in that search, so it can miss a state that is lower only once they have moved. For the states that count it found none more than 0.03 eV lower.", "With r²SCAN+rVV10, VASP also relaxed the states that are stable or nearly so in a larger supercell, of 95 atoms whose images lie 14.3 Å apart, and corrected them likewise. That changed their energies by +0.16 eV at +1 and +0.11 eV at 0. In that cell they and the perfect crystal were last relaxed with four k-points in place of one, which by itself changed their energies by up to 0.13 eV, except that a state with a trapped or a widely spread carrier kept one, and takes that change from a state without it. DD-RSH-CAM wasn't run in that cell, and its energies at those charges are given the same changes. Any other charge takes the change of the nearest one that was repeated without a trapped carrier. Where its own electron is spread and not trapped, that state takes the change of the one without it.", "The defect is neutral at every Fermi level, with no level found in the gap. No positive state was found to be stable in the gap. No negative state was found to be stable in the gap (but no starting structure put a second electron into the first one's distortion).", "Counting from the valence-band top, the study from r²SCAN+rVV10's energies, in HSE06's gap of 0.8 eV, has (+1/0) at 0.15 eV. That puts (+1/0) 0.65 eV below HSE06's conduction-band bottom. That study's energy at a charge of 0 isn't plain r²SCAN's, whose self-interaction tends to spread a carrier. The trapped electron's energy is taken from its orbital, as calculated in the same structure without that carrier.", "At a charge of 0, with one unpaired electron and 99% of the atoms' spin on one Ce, it has 6 Se at 2.96 to 3.01 Å, where Bi had 6 Se at 2.85 to 3.08 Å.", "In DD-RSH-CAM some of the charge is in a band at a charge of −1, so that state is left out.", "The defect's own relaxation in DD-RSH-CAM gained 0.05 eV at +1 and 0.07 eV at 0. With self-interaction taken out, the study in r²SCAN traps an electron 0.65 eV from the conduction-band bottom, at a charge of 0. Methods can differ by half an eV or more on such a carrier, even on one structure.", "Where Ce has a partly filled d or f shell, its levels are less sure, since its starting structures and spins come from semilocal functionals, and a hybrid too can misplace such a shell. Spin–orbit coupling is left out, though it is strong in the f shell of Ce. At a charge of −1 the extra electrons spread widely from each of the search's usual starting structures that settled in PBEsol, whose conduction band lies too low. So four distorted starting structures were relaxed again at a k-point where that band lies 0.31 eV higher. None gave a settled structure with those electrons localised in the gap. A DX centre isn't ruled out."]}, "run_times": ["HSE06 single point, with a search for lower states, in our DFT code (50 atoms): 181 s on 8 vCPUs (AMD EPYC).", "HSE06 relaxation, with a search for lower states, in our DFT code, 5 runs (50 atoms): 203 to 2,184 s each on 8 vCPUs (AMD EPYC, Intel Xeon).", "HSE06 band edges of the host in our DFT code (5 atoms): 5 s on 16 vCPUs (AMD EPYC).", "HSE06 relaxation of the host's own cell in our DFT code (5 atoms): 45 s on 8 vCPUs (Intel Xeon).", "HSE06 band edges of the host in our DFT code (5 atoms): 14 s on 8 vCPUs (AMD EPYC).", "DD-RSH-CAM single point, with a search for lower states, in our DFT code (50 atoms): 342 s on 8 vCPUs (AMD EPYC).", "DD-RSH-CAM relaxation, with a search for lower states, in our DFT code, 5 runs (50 atoms): 187 to 3,744 s each on 8 vCPUs (AMD EPYC).", "DD-RSH-CAM band edges of the host in our DFT code, 2 runs (5 atoms): 8 to 17 s each on 16 vCPUs (AMD EPYC, Intel Xeon).", "DD-RSH-CAM relaxation of the host's own cell in our DFT code (5 atoms): 32 s on 8 vCPUs (AMD EPYC).", "HSE06 single point of a reference in our DFT code, 2 runs (1 to 2 atoms): 15 to 16 s each on 8 vCPUs (AMD EPYC).", "r²SCAN+rVV10 single point, with a search for lower states, in our DFT code, 3 runs (50 atoms): 105 to 305 s each on 8 vCPUs (AMD EPYC, Intel Xeon).", "r²SCAN+rVV10 single point of a reference in our DFT code, 2 runs (1 to 2 atoms): 4 to 14 s each on 8 vCPUs (AMD EPYC, Intel Xeon)."]}